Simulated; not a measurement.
{"material": "amorphous SiO₂/largely crystalline HfO₂ with an oxide layer of 75% Li and 25% Ta", "family": "dipole layers between amorphous silica and largely crystalline hafnia", "design": {"dopant": "Ta", "codopant": "Li", "share": 75}, "added_cations_1e14_per_cm2": {"Li": 5.44, "Ta": 1.81}, "method": "Learned potentials made this structure. NEP89 quenched the two films, and PET-MAD relaxed them, and then, with every mass set to 25 u, melted the middle of the stack at 5000 K, held it at 3200 K for 4.5 ps, cooled it to 1400 K in 9 ps and then to 100 K, and relaxed it. r²SCAN at 500 eV (PAW, Γ point, dipole correction) then relaxed it for up to 12 steps, towards 0.12 eV/Å. Atoms tagged 0 stayed where the potentials put them, and those tagged 2 moved as one body. The undoped stacks' and crystalline oxides' values were calculated beforehand in the DFT code, with the same PAW files. A threshold shift is the vacuum step of a blank, which is the same stack with a layer of HfO₂, less this stack's.", "check_against_measurements": "This method missed its check: for six elements, differences between mean shifts were 0.32 V off, where 0.25 was allowed and predicting no change gives 0.44. That supports a large change's direction, and not its size. The other quantities are unchecked. No measured shift was compared for Li.", "limits": "There is no silicon channel, gate metal or fixed charge, and the layer was put at the interface by hand. The potentials have no explicit long-range electrostatics. PET-MAD's energies favour large dipoles more than r²SCAN's do, so it probably exaggerates differences between layers. The slab's free faces can set its gap. The melt's height is fixed by an assumed volume for each oxide, which the added thickness mostly repeats.", "note": "This is one small glass. Its step scatters from glass to glass by 0.6 to 1.2 V, depending on the layer, so only the mean of many is a prediction. A state's shares are as the DFT code divides it among the atoms, and another division would give other shares.", "zero_of_the_shifts": "The blank only adds HfO₂ to HfO₂, which should shift nothing, yet its vacuum step lies 0.26 ± 0.05 V from that of the stack with no layer, for an unknown cause. So the zero of these shifts is unsure by about that much, and those from the blank were mostly more negative than the measured ones.", "threshold_shift_of_all_cells_V": {"mean": -0.899, "standard_error": 0.077, "cells": 127, "mean_from_the_stack_with_no_layer": -0.644}, "r2SCAN": {"vacuum_step_hafnia_less_silica_eV": -2.211, "slab_gap_eV": 3.925, "highest_filled_state_shares": {"Si": 0.03, "O": 0.96, "Hf": 0.01, "Ta": 0.0, "Li": 0.0}, "lowest_empty_state_shares": {"Si": 0.0, "O": 0.39, "Hf": 0.61, "Ta": 0.0, "Li": 0.0}, "threshold_shift_V": -0.191, "largest_force_left_eV_per_angstrom": 0.078, "dopants": {"Li": {"effective_coordination_number": 3.46, "oxygen_bond_angstrom": 1.995, "share_of_its_oxygens_on_Si": 0.47, "share_of_its_oxygens_on_Hf": 0.65}, "Ta": {"effective_coordination_number": 4.4, "oxygen_bond_angstrom": 1.897, "share_of_its_oxygens_on_Si": 0.38, "share_of_its_oxygens_on_Hf": 0.5}}, "Si_O_Si_bridges": 44, "oxygens_on_one_Si": 9, "O_O_bonds": 0}, "structure_from_the_learned_potentials": {"cell_angstrom": [10.5, 10.5, 28.0], "elements": "Si O O O O O Si Si Si O O Si O O O O Si O Si O O Si Si O O O Si O O Si O O Si Si O Si O Si O O Si Si Si O O O O O Si O O O O O O O O O Si O O O Si O Si O Si O O O Si O Hf Hf Hf O O O O O O O O O O O O Hf Hf Hf O O Hf Hf Hf O Hf Hf O Hf Hf O O O O O Hf O O O Hf Hf O Hf O O O Hf O Hf O O O O O O O O Hf O O O O O O Hf Hf Hf O Hf O O O O O Ta Li O Ta O Li Li O O Li O O O Li Li", "tags": "1110001011101001010110000001010001111000110010010101001010110110100101012222112221122111111211222121212111221111211122122111122222122121222111221111111111111111", "positions_angstrom": [[7.112, 0.708, 13.733], [9.188, 8.91, 11.072], [4.083, 10.203, 9.599], [1.648, 9.165, 5.654], [3.771, 7.743, 5.276], [7.476, 1.032, 5.917], [1.965, 2.286, 13.324], [8.667, 5.42, 8.33], [8.327, 4.304, 11.19], [2.664, 0.895, 13.739], [6.904, 3.679, 10.665], [5.131, 8.196, 6.063], [10.188, 0.534, 12.492], [7.151, 5.95, 8.21], [3.136, 3.356, 7.22], [7.154, 7.603, 12.218], [9.757, 3.975, 6.308], [7.385, 10.168, 12.545], [4.71, 3.02, 7.192], [4.324, 3.324, 11.076], [2.136, 4.117, 9.503], [0.182, 9.459, 6.27], [2.316, 7.725, 5.973], [6.136, 0.165, 7.94], [9.752, 8.157, 5.933], [8.655, 4.036, 7.497], [6.038, 0.501, 6.38], [1.635, 9.46, 10.762], [9.465, 2.635, 5.503], [2.744, 3.784, 10.975], [4.958, 1.707, 6.254], [1.26, 6.576, 5.553], [10.224, 6.617, 6.118], [3.227, 9.211, 10.619], [8.245, 1.932, 13.631], [5.619, 2.809, 10.245], [6.616, 6.264, 14.558], [5.891, 5.716, 7.222], [1.317, 1.88, 8.521], [0.708, 3.971, 7.025], [5.702, 10.414, 9.486], [7.696, 6.576, 13.373], [0.189, 0.71, 8.68], [9.818, 6.382, 7.689], [5.616, 1.252, 13.734], [0.458, 9.828, 7.846], [9.933, 0.17, 5.554], [5.935, 1.226, 10.512], [9.016, 1.282, 6.271], [8.938, 5.138, 9.925], [6.062, 6.858, 6.048], [10.296, 0.433, 10.161], [9.345, 1.273, 7.891], [4.539, 5.926, 8.113], [3.534, 7.728, 9.94], [2.402, 7.455, 7.583], [8.942, 7.292, 14.16], [9.585, 5.311, 5.38], [0.073, 9.822, 11.388], [2.605, 5.127, 11.856], [4.741, 8.423, 7.634], [9.82, 9.55, 15.446], [9.662, 2.009, 12.792], [5.104, 2.772, 8.736], [7.626, 8.974, 11.468], [5.697, 9.625, 5.557], [1.774, 3.389, 8.09], [9.349, 3.098, 11.616], [5.662, 4.224, 6.622], [1.974, 2.542, 11.702], [3.788, 7.325, 8.39], [6.634, 9.274, 10.189], [4.382, 4.472, 22.284], [7.882, 9.724, 22.302], [6.132, 1.807, 21.187], [7.882, 0.692, 20.91], [2.607, 9.51, 18.253], [8.565, 2.484, 16.501], [6.133, 8.43, 22.671], [4.383, 3.219, 20.699], [7.885, 8.473, 20.717], [7.706, 0.384, 17.697], [0.369, 2.533, 13.806], [6.13, 5.619, 22.716], [6.128, 0.373, 22.723], [6.941, 4.734, 17.575], [6.16, 2.218, 19.026], [4.34, 2.891, 18.493], [4.242, 8.369, 18.553], [3.433, 9.444, 14.003], [6.394, 7.204, 19.153], [4.382, 0.691, 20.902], [8.062, 6.129, 18.457], [2.587, 5.99, 17.168], [4.381, 9.726, 22.299], [0.881, 0.693, 20.903], [0.882, 4.473, 22.289], [7.961, 2.963, 18.322], [4.384, 8.471, 20.715], [9.498, 0.63, 16.688], [7.88, 4.471, 22.287], [7.949, 7.72, 17.191], [2.632, 0.376, 22.72], [0.999, 7.255, 16.933], [3.445, 7.379, 13.444], [1.432, 4.352, 17.224], [2.633, 7.062, 21.196], [9.628, 3.18, 22.662], [9.856, 9.735, 18.216], [4.342, 1.579, 16.965], [5.807, 0.294, 16.543], [0.881, 8.421, 18.507], [9.635, 8.432, 22.672], [7.838, 9.081, 18.631], [4.756, 9.584, 15.447], [2.578, 7.019, 19.062], [7.882, 5.947, 20.904], [9.631, 1.81, 21.191], [0.465, 8.774, 12.794], [9.633, 7.063, 21.197], [2.634, 5.62, 22.717], [0.723, 1.686, 16.984], [9.6, 7.3, 19.158], [9.355, 4.469, 18.585], [2.519, 2.183, 19.036], [2.633, 3.18, 22.655], [0.877, 3.22, 20.705], [9.633, 0.375, 22.724], [2.632, 1.809, 21.185], [7.881, 3.22, 20.702], [5.803, 3.645, 15.363], [9.632, 5.62, 22.717], [0.883, 5.944, 20.903], [7.403, 0.063, 15.212], [0.882, 8.47, 20.715], [0.668, 3.083, 18.517], [0.882, 9.726, 22.298], [6.132, 7.062, 21.195], [6.13, 3.178, 22.656], [5.557, 5.366, 16.06], [5.771, 9.612, 18.195], [4.174, 4.645, 17.752], [4.383, 5.945, 20.898], [2.632, 8.432, 22.669], [9.564, 1.905, 19.06], [0.261, 8.174, 14.486], [8.055, 8.522, 15.416], [4.38, 7.135, 17.078], [2.675, 5.74, 13.677], [1.014, 6.274, 14.248], [7.58, 3.198, 15.019], [4.51, 2.608, 14.578], [1.902, 8.905, 15.081], [3.552, 5.514, 15.376], [4.775, 0.81, 12.109], [2.687, 3.529, 14.088], [3.959, 9.556, 12.031], [8.102, 5.206, 12.536], [1.147, 3.244, 15.626], [2.468, 0.759, 17.469]]}, "structure_after_r2SCAN": {"cell_angstrom": [10.5, 10.5, 28.0], "elements": "Si O O O O O Si Si Si O O Si O O O O Si O Si O O Si Si O O O Si O O Si O O Si Si O Si O Si O O Si Si Si O O O O O Si O O O O O O O O O Si O O O Si O Si O Si O O O Si O Hf Hf Hf O O O O O O O O O O O O Hf Hf Hf O O Hf Hf Hf O Hf Hf O Hf Hf O O O O O Hf O O O Hf Hf O Hf O O O Hf O Hf O O O O O O O O Hf O O O O O O Hf Hf Hf O Hf O O O O O Ta Li O Ta O Li Li O O Li O O O Li Li", "tags": "1110001011101001010110000001010001111000110010010101001010110110100101012222112221122111111211222121212111221111211122122111122222122121222111221111111111111111", "positions_angstrom": [[6.996, 0.635, 13.62], [9.119, 8.885, 10.955], [4.03, 10.208, 9.553], [1.648, 9.165, 5.654], [3.771, 7.743, 5.276], [7.476, 1.032, 5.917], [1.831, 2.291, 13.258], [8.667, 5.42, 8.33], [8.301, 4.254, 11.148], [2.582, 0.924, 13.659], [6.849, 3.67, 10.666], [5.131, 8.196, 6.063], [10.089, 0.448, 12.467], [7.151, 5.95, 8.21], [3.136, 3.356, 7.22], [7.14, 7.476, 12.081], [9.757, 3.975, 6.308], [7.301, 10.019, 12.521], [4.71, 3.02, 7.192], [4.271, 3.16, 11.086], [2.143, 4.126, 9.484], [0.182, 9.459, 6.27], [2.316, 7.725, 5.973], [6.136, 0.165, 7.94], [9.752, 8.157, 5.933], [8.655, 4.036, 7.497], [6.038, 0.501, 6.38], [1.592, 9.402, 10.754], [9.465, 2.635, 5.503], [2.73, 3.736, 10.941], [4.958, 1.707, 6.254], [1.26, 6.576, 5.553], [10.224, 6.617, 6.118], [3.186, 9.208, 10.581], [8.098, 1.873, 13.459], [5.604, 2.755, 10.24], [6.528, 6.189, 14.422], [5.891, 5.716, 7.222], [1.317, 1.88, 8.521], [0.708, 3.971, 7.025], [5.658, 10.382, 9.462], [7.657, 6.503, 13.288], [0.189, 0.71, 8.68], [9.818, 6.382, 7.689], [5.493, 1.171, 13.664], [0.458, 9.828, 7.846], [9.933, 0.17, 5.554], [5.926, 1.176, 10.5], [9.016, 1.282, 6.271], [8.924, 5.124, 9.922], [6.062, 6.858, 6.048], [10.299, 0.426, 10.158], [9.345, 1.273, 7.891], [4.539, 5.926, 8.113], [3.532, 7.723, 9.939], [2.402, 7.455, 7.583], [8.857, 7.248, 14.108], [9.585, 5.311, 5.38], [0.01, 9.759, 11.342], [2.66, 5.115, 11.764], [4.741, 8.423, 7.634], [9.716, 9.543, 15.325], [9.556, 1.931, 12.687], [5.104, 2.772, 8.736], [7.567, 8.887, 11.383], [5.697, 9.625, 5.557], [1.774, 3.389, 8.09], [9.302, 3.014, 11.5], [5.662, 4.224, 6.622], [1.862, 2.552, 11.642], [3.788, 7.325, 8.39], [6.554, 9.2, 10.132], [4.2, 4.489, 22.077], [7.7, 9.742, 22.095], [5.95, 1.825, 20.98], [7.7, 0.71, 20.703], [2.418, 9.543, 18.06], [8.347, 2.494, 16.303], [5.951, 8.447, 22.464], [4.201, 3.236, 20.492], [7.703, 8.491, 20.51], [7.553, 0.434, 17.574], [0.227, 2.489, 13.719], [5.948, 5.636, 22.51], [5.946, 0.39, 22.516], [6.77, 4.737, 17.427], [5.961, 2.228, 18.811], [4.14, 2.902, 18.288], [4.07, 8.421, 18.339], [3.374, 9.478, 13.936], [6.226, 7.22, 18.952], [4.2, 0.709, 20.695], [7.897, 6.154, 18.249], [2.437, 6.02, 16.981], [4.199, 9.743, 22.092], [0.699, 0.71, 20.696], [0.7, 4.49, 22.083], [7.776, 2.97, 18.124], [4.202, 8.488, 20.509], [9.317, 0.646, 16.503], [7.698, 4.489, 22.081], [7.775, 7.754, 16.997], [2.45, 0.393, 22.513], [0.818, 7.3, 16.705], [3.339, 7.429, 13.358], [1.282, 4.393, 17.059], [2.451, 7.079, 20.99], [9.446, 3.197, 22.456], [9.684, 9.76, 18.044], [4.149, 1.61, 16.741], [5.69, 0.367, 16.424], [0.705, 8.454, 18.302], [9.453, 8.449, 22.466], [7.664, 9.098, 18.453], [4.666, 9.573, 15.419], [2.392, 7.041, 18.852], [7.7, 5.964, 20.697], [9.449, 1.828, 20.984], [0.342, 8.682, 12.718], [9.451, 7.08, 20.991], [2.452, 5.638, 22.51], [0.527, 1.736, 16.772], [9.432, 7.318, 18.956], [9.194, 4.48, 18.372], [2.334, 2.196, 18.838], [2.451, 3.197, 22.448], [0.695, 3.237, 20.498], [9.451, 0.392, 22.517], [2.45, 1.826, 20.979], [7.699, 3.237, 20.495], [5.635, 3.602, 15.241], [9.45, 5.637, 22.51], [0.701, 5.962, 20.696], [7.317, 0.056, 15.123], [0.7, 8.488, 20.509], [0.486, 3.11, 18.318], [0.7, 9.744, 22.091], [5.95, 7.08, 20.989], [5.948, 3.195, 22.45], [5.427, 5.335, 15.904], [5.61, 9.669, 18.079], [4.007, 4.676, 17.603], [4.201, 5.962, 20.692], [2.45, 8.45, 22.463], [9.392, 1.927, 18.864], [0.181, 8.142, 14.437], [7.946, 8.556, 15.247], [4.22, 7.162, 16.902], [2.6, 5.771, 13.55], [0.934, 6.241, 14.148], [7.414, 3.205, 14.779], [4.302, 2.512, 14.558], [1.807, 8.977, 14.964], [3.455, 5.515, 15.233], [4.537, 0.938, 12.035], [2.514, 3.538, 14.033], [3.913, 9.607, 11.98], [8.116, 5.106, 12.531], [0.945, 3.314, 15.459], [2.284, 0.789, 17.19]]}, "run_times": ["melt and quench of 2 cells with the learned potential PET-MAD, 64 runs (160 atoms): 2,686 to 5,239 s each on 4 vCPUs (AMD EPYC, Intel Xeon).", "r²SCAN relaxation, 127 runs (160 atoms): 99 to 911 s each on 16 vCPUs (AMD EPYC, Intel Xeon).", "HSE06 single point, 3 runs (160 atoms): 622 to 738 s each on 16 vCPUs (Intel Xeon)."]}